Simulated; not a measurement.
{"formula": "Ti", "space_group": "P6_3/mmc", "property": "the elastic constants, and the bulk, shear and Young's moduli, in HSE06+D3", "method": {"name": "small strains in HSE06, starting from the crystal as relaxed in HSE06+D3", "program": "dft", "run_in": "HSE06+D3", "as_run": ["The DFT code strained the relaxed crystal in HSE06+D3. Its stresses are corrected for a coarse k-mesh by runs of r²SCAN+rVV10. r²SCAN has next to no gap there, so that correction is rough."], "in_general": "The crystal is relaxed in HSE06, with D3 dispersion if its ground state is in HSE06+D3 or has layers, chains or molecules, and strained slightly along each independent direction, in its magnetic order. Each cell's atoms are relaxed on a coarse k-mesh, and r²SCAN's change of stress on a fine one corrects for that, except in magnetic, correlated or nearly gapless insulators. The moduli are Hill's means at 0 K. The DFT code relaxes the crystal and each strained cell's atoms, and gives the stresses. Our own scripts combine them and fit the constants."}, "caution": "Some of these results are doubtful; see the notes after them.", "structure": {"cell": {"a": 2.864, "c": 4.531}, "sites": [["Ti", "2c", "1/3", "2/3", 0.25]], "relaxed_in": "HSE06+D3", "starting_structure": "a measured one from the Crystallography Open Database"}, "values": {"bulk_modulus_in_HSE06+D3_in_GPa": 140, "shear_modulus_in_HSE06+D3_in_GPa": 78, "Young's_modulus_in_HSE06+D3_in_GPa": 198}, "notes_on_the_results": {"notes": ["The DFT code strained the relaxed crystal in HSE06+D3. Its stresses are corrected for a coarse k-mesh by runs of r²SCAN+rVV10. r²SCAN has next to no gap there, so that correction is rough.", "Elastic constants in GPa (atoms relaxed under strains of about 2%, x along a and y in the plane of a and b): C₁₁ = 246, C₁₂ = 92.8, C₁₃ = 84.2, C₃₃ = 247, C₄₄ = 78.0.", "A polycrystal, by Hill's mean: bulk modulus 140 GPa, shear modulus 78.3 GPa, Young's modulus 198 GPa, Poisson's ratio 0.26.", "With 2,560 k-points on the coarse mesh in place of 1,764, the bulk and shear moduli are 140 and 77.9 GPa, and single strains' stiffnesses move by up to 1%.", "Held at the hybrid's lattice and not its own, and with its atoms relaxed, r²SCAN+rVV10 gives a bulk modulus of 148 GPa and a shear modulus of 56.3 GPa."], "on_the_method": {"caveats": ["With 2,560 k-points on the coarse mesh in place of 1,764, the bulk and shear moduli are 140 and 77.9 GPa, and single strains' stiffnesses move by up to 1%."]}}, "run_times": {"this_calculation": ["r²SCAN+rVV10 relaxation in a fixed cell for the elastic constants, 5 runs (2 atoms, 14,112 k-points): from 4 s (1 step) to 41 s (3 steps) on 16 vCPUs, summing to 84 s.", "HSE06+D3 relaxation in a fixed cell for the elastic constants, 4 runs (2 atoms, 1,764 k-points): from 30 s (1 step) to 5.9 min (3 steps) on 16 vCPUs, summing to 12 min.", "r²SCAN+rVV10 single point for the elastic constants, 10 runs (2 atoms): from 2 s (1,764 k-points) to 6 s (14,112 k-points) on 4 vCPUs (AMD EPYC), summing to 38 s.", "r²SCAN+rVV10 single point for the elastic constants, 2 runs (2 atoms, 14,112 k-points): 8 s each on 16 vCPUs (AMD EPYC).", "HSE06+D3 single point for the elastic constants, 4 runs (2 atoms, 2,560 k-points): 42 s to 3.7 min each on 16 vCPUs (AMD EPYC), summing to 7.8 min.", "Together these used 5.8 vCPU-hours."]}}